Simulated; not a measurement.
{"formula": "LiH2As3O9", "space_group": "P2_1/c", "property": "electric field gradients and quadrupole couplings", "method": {"name": "r²SCAN", "program": "dft", "known_error": "In our tests on 74 crystals, 83 quadrupole couplings of various elements lay typically 10% from the measured ones, and within 25% four times in five, though small ones can be far off."}, "notes": ["The gradients are for atoms at rest. Vzz is the tensor's principal value of largest size. A coupling is the size of eQVzz/h, for the isotope's tabulated quadrupole moment Q (Stone, IAEA, INDC(NDS)-0833, 2021). A site's number counts its element's sites in the structure's order.", "Our tests had no ²H. Where water or a CH₃, NH₃ or NH₄ group turns, a measured coupling is an average, and can be far smaller.", "The remaining notes are on the crystal's structure and ground state.", "The gap in r²SCAN is typically 20 to 30% too narrow, by our tests."], "caution": "Some of these results are doubtful; see the notes after them.", "structure": {"cell": {"a": 9.69, "b": 8.612, "c": 10.15, "beta": 119.66}, "sites": [["Li", "4e", 0.122, 0.1058, 0.0045], ["H", "4e", 0.164, 0.2369, 0.786], ["H", "4e", 0.2432, 0.5794, 0.0368], ["As", "4e", 0.0963, 0.7408, 0.3611], ["As", "4e", 0.42, 0.6216, 0.4072], ["As", "4e", 0.4302, 0.1808, 0.7522], ["O", "4e", 0.0704, 0.6164, 0.4687], ["O", "4e", 0.0743, 0.2194, 0.8064], ["O", "4e", 0.1525, 0.5758, 0.9337], ["O", "4e", 0.2137, 0.6733, 0.2901], ["O", "4e", 0.2631, 0.2241, 0.1907], ["O", "4e", 0.375, 0.0602, 0.9708], ["O", "4e", 0.4065, 0.5194, 0.239], ["O", "4e", 0.4234, 0.7279, 0.5674], ["O", "4e", 0.4816, 0.7007, 0.8568]], "relaxed_in": "r²SCAN", "starting_structure": "a measured one from the Crystallography Open Database"}, "values": {"sites": {"Li": {"Vzz_1e21_V_per_m2": -0.101, "asymmetry": 0.48, "isotope": "7Li", "quadrupole_coupling_size_MHz": 0.098, "highest_NQR_line_MHz": 0.051}, "H1": {"Vzz_1e21_V_per_m2": 2.82, "asymmetry": 0.17, "isotope": "2H", "quadrupole_coupling_size_MHz": 0.195, "highest_NQR_line_MHz": 0.155}, "H2": {"Vzz_1e21_V_per_m2": 3.65, "asymmetry": 0.13, "isotope": "2H", "quadrupole_coupling_size_MHz": 0.252, "highest_NQR_line_MHz": 0.197}, "As1": {"Vzz_1e21_V_per_m2": -9.33, "asymmetry": 0.29, "Vzz_axis": "towards a neighbouring O", "isotope": "75As", "quadrupole_coupling_size_MHz": 70.2, "highest_NQR_line_MHz": 35.6}, "As2": {"Vzz_1e21_V_per_m2": 5.79, "asymmetry": 0.27, "Vzz_axis": "towards a neighbouring O", "isotope": "75As", "quadrupole_coupling_size_MHz": 43.5, "highest_NQR_line_MHz": 22.0}, "As3": {"Vzz_1e21_V_per_m2": -11.6, "asymmetry": 0.09, "Vzz_axis": "towards a neighbouring O", "isotope": "75As", "quadrupole_coupling_size_MHz": 87.3, "highest_NQR_line_MHz": 43.7}, "O1": {"Vzz_1e21_V_per_m2": 14.5, "asymmetry": 0.08, "isotope": "17O", "quadrupole_coupling_size_MHz": 9.0, "highest_NQR_line_MHz": 2.7}, "O2": {"Vzz_1e21_V_per_m2": -13.9, "asymmetry": 0.81, "isotope": "17O", "quadrupole_coupling_size_MHz": 8.61, "highest_NQR_line_MHz": 2.35}, "O3": {"Vzz_1e21_V_per_m2": -14.0, "asymmetry": 0.93, "isotope": "17O", "quadrupole_coupling_size_MHz": 8.69, "highest_NQR_line_MHz": 2.32}, "O4": {"Vzz_1e21_V_per_m2": 14.7, "asymmetry": 0.78, "isotope": "17O", "quadrupole_coupling_size_MHz": 9.08, "highest_NQR_line_MHz": 2.49}, "O5": {"Vzz_1e21_V_per_m2": 14.6, "asymmetry": 0.16, "isotope": "17O", "quadrupole_coupling_size_MHz": 9.01, "highest_NQR_line_MHz": 2.69}, "O6": {"Vzz_1e21_V_per_m2": -11.7, "asymmetry": 0.84, "isotope": "17O", "quadrupole_coupling_size_MHz": 7.26, "highest_NQR_line_MHz": 1.97}, "O7": {"Vzz_1e21_V_per_m2": 13.8, "asymmetry": 0.85, "isotope": "17O", "quadrupole_coupling_size_MHz": 8.53, "highest_NQR_line_MHz": 2.31}, "O8": {"Vzz_1e21_V_per_m2": 14.2, "asymmetry": 0.83, "isotope": "17O", "quadrupole_coupling_size_MHz": 8.8, "highest_NQR_line_MHz": 2.39}, "O9": {"Vzz_1e21_V_per_m2": 15.1, "asymmetry": 0.7, "isotope": "17O", "quadrupole_coupling_size_MHz": 9.33, "highest_NQR_line_MHz": 2.59}}}, "ground_state": {"method": "r²SCAN", "program": "dft", "energy_above_hull_meV_per_atom": 3, "magnetic_order": "none"}, "notes_on_the_results": {"notes": ["By Löwdin's projections, As1's p orbital along the axis of Vzz holds 0.63 electrons, and the two across it 0.65 each on average; As2's p orbital along the axis of Vzz holds 0.65 electrons, and the two across it 0.66 each on average; As3's p orbital along the axis of Vzz holds 0.65 electrons, and the two across it 0.65 each on average. These counts move charge from anions to cations, so they compare only between sites with like neighbours, and to about 0.03 electron. In our tests an imbalance of under 0.2 electron followed the gradient poorly.", "Where the asymmetry is near 1, Vzz's sign and axis say little."]}, "run_times": {"this_property": ["r²SCAN single point with electric field gradients (60 atoms, 60 k-points): 27 s on 16 vCPUs (AMD EPYC).", "r²SCAN single point (60 atoms, 60 k-points): 42 s on 16 vCPUs (AMD EPYC).", "Together these used 18 vCPU-minutes."]}}